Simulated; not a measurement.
{"formula": "RbH2PO4·H2O", "space_group": "P2_1/c", "property": "dielectric response", "method": {"name": "r²SCAN perturbation theory, at 0 K", "program": "dft"}, "notes": ["Harmonic stretches of bonds to H lie several per cent above the real ones.", "Any group that turns in the real crystal, and would add to the static permittivity, is held here in one orientation.", "The indices and the reflectance, at normal incidence, hold well below the gap and above the vibrations, and the polarisability is by Clausius and Mossotti's relation. A single permittivity is a mean over directions, and the single index and the reflectance follow from the mean electronic permittivity. The principal indices are listed lowest first, and the birefringence is their spread.", "Tensors have x along a and y in the plane of a and b, and a Born tensor is that of the atom at its site's listed position, with a row for each direction of the field. An element's sites are numbered in the structure's order.", "The listed frequencies are harmonic, at Γ and transverse, with each degenerate set given once. Stability away from Γ wasn't calculated.", "The remaining notes are on the crystal's structure and ground state.", "The gap in r²SCAN is typically 20 to 30% too narrow, by our tests."], "structure": {"cell": {"a": 7.151, "b": 7.762, "c": 9.453, "beta": 104.15}, "sites": [["Rb", "4e", 0.1779, 0.2232, 0.0396], ["H", "4e", 0.0642, 0.5162, 0.2148], ["H", "4e", 0.1214, 0.5862, 0.7765], ["H", "4e", 0.3606, 0.6798, 0.4452], ["H", "4e", 0.4261, 0.5061, 0.8305], ["P", "4e", 0.3667, 0.7091, 0.1536], ["O", "4e", 0.0062, 0.5329, 0.7175], ["O", "4e", 0.2035, 0.5855, 0.1018], ["O", "4e", 0.3585, 0.6352, 0.5441], ["O", "4e", 0.3786, 0.7083, 0.8018], ["O", "4e", 0.432, 0.1219, 0.3449]], "relaxed_in": "r²SCAN", "starting_structure": "a calculated one from the Materials Project"}, "values": {"static_permittivity": 5.65, "electronic_permittivity": 2.23, "ionic_permittivity": 3.42, "refractive_index": 1.49, "principal_refractive_indices": [1.48, 1.502, 1.502], "birefringence": 0.022, "reflectance_below_the_gap": 0.039, "electronic_polarisability_Å3_per_formula_unit": 8.85, "static_permittivity_tensor": [[6.73, 0, -1.02], [0, 5.22, 0], [-1.02, 0, 4.99]], "electronic_permittivity_tensor": [[2.21, 0, -0.03], [0, 2.26, 0], [-0.03, 0, 2.24]], "born_charges_e": [{"site": "Rb", "mean": 1.23, "tensor": [[1.21, 0.03, 0.07], [0.01, 1.29, 0.01], [0.07, 0, 1.19]]}, {"site": "H1", "mean": 0.61, "tensor": [[0.89, 0.28, -0.43], [0.32, 0.49, -0.21], [-0.3, -0.14, 0.47]]}, {"site": "H2", "mean": 0.46, "tensor": [[0.67, 0.14, 0.04], [0.17, 0.45, 0.02], [-0.01, -0.01, 0.26]]}, {"site": "H3", "mean": 0.75, "tensor": [[0.44, 0.13, -0.31], [0.06, 0.38, -0.19], [-0.34, -0.47, 1.41]]}, {"site": "H4", "mean": 0.77, "tensor": [[0.36, -0.4, 0.08], [-0.19, 1.57, -0.21], [0.06, -0.32, 0.39]]}, {"site": "P", "mean": 3.19, "tensor": [[3.1, 0.09, -0.04], [-0.22, 3.13, 0.46], [-0.06, 0.07, 3.36]]}, {"site": "O1", "mean": -1.03, "tensor": [[-1.27, -0.15, 0.2], [-0.19, -1.01, 0.11], [0.16, 0.1, -0.82]]}, {"site": "O2", "mean": -1.5, "tensor": [[-1.74, -0.52, -0.06], [-0.46, -1.53, -0.18], [-0.05, -0.1, -1.22]]}, {"site": "O3", "mean": -1.38, "tensor": [[-0.88, 0.07, 0.29], [0.05, -1.34, -0.29], [0.31, -0.34, -1.94]]}, {"site": "O4", "mean": -1.68, "tensor": [[-1.17, 0.06, 0.22], [-0.07, -1.72, 0.53], [0.21, 0.31, -2.17]]}, {"site": "O5", "mean": -1.42, "tensor": [[-1.61, -0.57, -0.05], [-0.61, -1.72, -0.03], [-0.05, -0.18, -0.93]]}], "infrared_active_frequencies_cm-1": [53, 60, 64, 69, 86, 88, 91, 97, 100, 113, 118, 120, 128, 144, 156, 178, 181, 213, 229, 243, 277, 351, 363, 396, 405, 482, 482, 505, 518, 518, 525, 565, 583, 591, 607, 799, 801, 833, 848, 865, 866, 882, 882, 925, 941, 1042, 1048, 1156, 1168, 1233, 1242, 1273, 1304, 1638, 1645, 2964, 2995, 3071, 3116, 3365, 3369, 3689, 3692], "permittivity_that_each_adds": [0.01, 0.53, 0.54, 0.0, 0.0, 0.23, 0.19, 0.01, 0.13, 0.04, 0.13, 0.22, 0.07, 0.03, 0.14, 0.01, 0.04, 0.06, 0.01, 0.04, 0.02, 0.0, 0.02, 0.02, 0.06, 0.1, 0.1, 0.05, 0.0, 0.01, 0.02, 0.02, 0.06, 0.02, 0.0, 0.01, 0.01, 0.03, 0.0, 0.01, 0.0, 0.0, 0.01, 0.04, 0.07, 0.0, 0.07, 0.02, 0.03, 0.0, 0.02, 0.0, 0.02, 0.0, 0.0, 0.04, 0.02, 0.02, 0.0, 0.0, 0.01, 0.0, 0.0], "other_optical_frequencies_cm-1": [42, 50, 60, 61, 71, 73, 75, 78, 85, 93, 100, 109, 119, 121, 122, 125, 134, 163, 176, 177, 198, 236, 239, 260, 354, 362, 374, 425, 477, 481, 504, 505, 527, 530, 567, 585, 588, 612, 793, 799, 861, 862, 873, 885, 888, 898, 946, 958, 1004, 1100, 1167, 1177, 1237, 1237, 1276, 1314, 1641, 1645, 2943, 2957, 3045, 3139, 3362, 3374, 3690, 3690], "highest_polar_longitudinal_frequency_cm-1": 3704}, "ground_state": {"method": "r²SCAN", "program": "dft", "energy_above_hull_meV_per_atom": 5, "magnetic_order": "none"}, "notes_on_the_results": {"notes": ["Of the 3.42 that the ions add to the mean permittivity, 0.54 comes from the vibration at 64 cm⁻¹ (kinetic energy 60% Rb, 29% O and 11% P) and 0.53 from that at 60 cm⁻¹ (65% Rb and 30% O). The polar vibrations' mean frequency, weighted by what each adds and taken over inverse squares, is 93 cm⁻¹.", "The lowest optical vibration's kinetic energy is 78% Rb and 21% O, and the highest one's 94% H.", "The structure's symmetry forbids piezoelectricity."], "on_the_method": {"known_error": "In our tests against measurements, in r²SCAN, electronic permittivities of main-group and closed-shell compounds were typically 4% too high (65 crystals), and static ones under 20 were 4% off (85, mostly measured at room temperature), but no tested crystal was molecular or hydrogen-bonded."}}, "run_times": {"this_property": ["r²SCAN DFPT Γ-point phonons, permittivity and Born charges with their ground state (44 atoms, 24 k-points, further k-points of its own for the field's response): 72 s on 16 vCPUs (AMD EPYC)."]}}